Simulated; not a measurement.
{"formula": "InV3O9", "space_group": "C2/c", "property": "lattice thermal conductivity", "of": {"temperature_K": 300}, "method": {"name": "the phonons' Boltzmann equation by relaxation times, with three-phonon and isotope scattering, and wave-like tunnelling between branches, on forces from r²SCAN", "program": "The DFT code and phono3py 4.13, with our own scripts for the force constants", "known_error": "In our tests near 300 K, some in PBEsol, crystals that were too anharmonic for this method or had imaginary modes came out at 0.3 to 4 times the measured value."}, "notes": ["The crystal is taken as perfectly ordered, and any mixing of its elements on one kind of site, as in a solid solution, would usually lower the conductivity, and greatly if their masses differ widely.", "An element's sites are numbered in the order in which the structure lists them.", "Wavevectors q are in the reciprocal axes of the conventional cell.", "The remaining notes are on the crystal's structure and ground state.", "In our tests on thirteen oxides of pentavalent V, the gap in r²SCAN was from 13% narrower than the measured one to 30% wider, and more often wider."], "caution": "Some of these results are doubtful; see the notes after them.", "values": {"conductivity_W_per_m_K": null}, "structure": {"cell": {"a": 14.443, "b": 7.193, "c": 10.341, "beta": 125.92}, "sites": [["In", "4c", 0.25, 0.25, 0], ["V", "4e", 0, 0.4651, 0.25], ["V", "8f", 0.1159, 0.1016, 0.1773], ["O", "4a", 0, 0, 0], ["O", "8f", 0.0692, 0.3217, 0.193], ["O", "8f", 0.0967, 0.4039, 0.9025], ["O", "8f", 0.1534, 0.0296, 0.8324], ["O", "8f", 0.2252, 0.1266, 0.1666]], "relaxed_in": "r²SCAN", "starting_structure": "a calculated one from the Alexandria database"}, "ground_state": {"method": "r²SCAN", "program": "dft", "energy_above_hull_meV_per_atom": 0, "magnetic_order": "none"}, "notes_on_the_results": {"notes": ["The conductivity isn't settled, since the fitted force constants give imaginary phonons, among them one of 22i cm⁻¹ at q = (0, 2/3, 0) (in the Brillouin zone of C2/c), with 65% of its kinetic energy on O (23% on O4 and 19% on O3) and 25% on V (24% on V2), so the crystal may be unstable at 0 K in this method, though the error from the fit or the k-points can be as large in a soft mode.", "With the imaginary modes simply left out, phono3py gives 1.1 W/(m K) at 300 K, as a mean over directions, with principal values from 1.00 to 1.2. That is by relaxation times and tunnelling, and without four-phonon scattering. It may be far off, and counts as no value. In our test in DFT, five real crystals with modes of up to 110i cm⁻¹ came out at 0.3 to 1.9 times their measured conductivities.", "Its harmonic spectrum, by frozen waves, leaves it unsettled whether any mode is imaginary. The lowest came out at 6i cm⁻¹ at q = (0, 2/3, 0)."]}, "run_times": {"this_property": ["Drawing of randomly displaced supercells: 3 s on 4 vCPUs (AMD EPYC).", "r²SCAN single point, 70 runs: from 10 s (130 atoms, 1 k-point) to 39 s (130 atoms, 4 k-points) on 16 vCPUs (AMD EPYC), summing to 21 min.", "r²SCAN single point, 4 runs (78 atoms, 2 k-points): 25 to 27 s each on 4 vCPUs (AMD EPYC), summing to 1.7 min.", "r²SCAN DFPT permittivity and Born charges with their ground state (26 atoms, 24 k-points, further k-points of its own for the field's response): 25 s on 16 vCPUs (AMD EPYC).", "phono3py, harmonic phonons, after a fit of force constants to given forces (26 atoms, 210 q-points): 4.2 min on 16 vCPUs (AMD EPYC).", "phono3py, phonon Boltzmann transport by relaxation times with three-phonon scattering, after a fit of force constants to given forces (26 atoms, 210 q-points): 7.6 min on 16 vCPUs (AMD EPYC).", "Together these used 9.0 vCPU-hours."]}}